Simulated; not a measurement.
{"material": "amorphous Ti₀.₉La₀.₁O₁.₉₅ on GaN", "family": "amorphous insulators on GaN and silicon carbide", "design": {"channel": "GaN", "host": "Ti", "guest": "La", "share": 0.1, "nitrogen": 0}, "what": "one cell of amorphous Ti₀.₉La₀.₁O₁.₉₅", "formula": "La4Ti31O68", "method": "Quenched from the melt with the learned potential PET-MAD, which also gave the vibrations, and relaxed with its cell in r²SCAN (our DFT code). The gap with vibrations is from one snapshot, so its difference from the gap at rest is noisy. A gap is at Γ. It passes over one filled level for every 20 anions, and up to as many empty ones that are spread over fewer than ten atoms. The number of empty levels that are passed over is 0 in r²SCAN, 0 in HSE06, and in dielectric-dependent PBE0 0 at rest and 2 in the snapshot. So those four gaps may not all end on the same level. With no empty level passed over in each, and the same filled ones, the gaps would be 3.30, 4.51, 4.89 and 4.27 eV. Our DFT code is version 0.2.0, and VASP is version 6.6.1, in our patched build r10. PET-MAD gives forces in two ways, as the gradient of its energy and by a quicker direct prediction, which needn't agree with it. This cell was quenched with the gradient, and the glasses in the method's own check against measurements with the direct forces. The optical permittivity is from r²SCAN in VASP.", "check_against_measurements": {"summary": "Barriers for holes were compared with 18 photoemission values from three groups, mostly of simple oxides on GaN. A change of insulator within one group's values was 0.63 eV off, against 1.03 eV for predicting no change, but among the metal oxides alone it was hardly better than predicting no change. Barriers for electrons failed the same check (1.6 eV off, no better than no change), and oxynitrides, the interface's own dipole and the other properties are unchecked.", "properties": {"barrier for holes": {"bar": "missed, with an error in a change of 0.63 eV, where 0.5 was allowed and predicting no change gives 1.03", "least_change_taken_as_resolved": "0.65 eV"}}, "failed": {"barrier for electrons": "an error in a change of 1.63 eV, against a bar of 0.50 and 1.60 for predicting no change"}}, "known_limit": "Against 12 measured cases on GaN and SiC, ten of this method's conduction edges were within about 0.8 eV, as often high as low. MgO's was about 3 eV too low, and that of an oxide of Al and Ti 1.5 eV too high. So a change in the barrier for electrons between insulators was no better than predicting none.", "caveats": ["By our own rule, a cell is partly crystallised if its cations' strongest Bragg peak is over half a perfect crystal's. Glassy ones have 0.15 to 0.4 of it, and some lie between.", "The hybrid's gaps of these glasses can miss those of real films by about 2 eV either way. Silica's is 9.9 eV against a measured 8.9 (Afanas'ev and Stesmans, 2000), and MgO's barriers on GaN are 2.3 eV for holes and 0.1 for electrons, against a measured 1.2 and 2.8 (Supardan and colleagues, 2019)."], "quench_ps": 13.8, "partly_crystallised": false, "density_g_cm3": 3.936, "optical_permittivity_zz": 4.754, "gap_ev": {"r2scan": 3.304, "hse06": 4.507, "dielectric_dependent_pbe0": 4.887, "dielectric_dependent_pbe0_with_vibrations": 4.392}, "cations": {"La": {"anions_around": 7.75, "median_bond_angstrom": 2.529}, "Ti": {"anions_around": 5.419, "median_bond_angstrom": 1.926}}, "largest_force_left_ev_angstrom": 0.029, "structure_from_learned_potential": {"lattice_angstrom": [[11.261, 0.0, 0.0], [0.0, 11.261, 0.0], [0.0, 0.0, 11.261]], "sites_fractional": [["La", 0.5164, 0.0949, 0.6761], ["Ti", 0.008, 0.754, 0.2818], ["O", 0.5862, 0.4227, 0.4033], ["O", 0.6587, 0.6699, 0.7865], ["O", 0.9316, 0.6513, 0.6697], ["O", 0.1023, 0.64, 0.333], ["O", 0.7592, 0.0732, 0.0849], ["Ti", 0.0381, 0.5195, 0.6697], ["O", 0.506, 0.8379, 0.9443], ["O", 0.5795, 0.6506, 0.2217], ["La", 0.337, 0.2556, 0.2319], ["O", 0.0693, 0.9084, 0.958], ["Ti", 0.421, 0.9539, 0.0067], ["O", 0.2975, 0.569, 0.4691], ["Ti", 0.4182, 0.4665, 0.4767], ["Ti", 0.7796, 0.0726, 0.7763], ["Ti", 0.2531, 0.5716, 0.3102], ["O", 0.1453, 0.1652, 0.9248], ["O", 0.2053, 0.0931, 0.3287], ["O", 0.6967, 0.7717, 0.5686], ["Ti", 0.6835, 0.9324, 0.1465], ["O", 0.9923, 0.9862, 0.5815], ["Ti", 0.0327, 0.0636, 0.9758], ["O", 0.8095, 0.2484, 0.7386], ["O", 0.4965, 0.7133, 0.441], ["Ti", 0.4056, 0.4486, 0.9471], ["O", 0.1967, 0.4408, 0.2079], ["O", 0.5398, 0.0206, 0.0914], ["O", 0.5159, 0.4913, 0.6111], ["O", 0.6405, 0.1152, 0.8417], ["O", 0.3879, 0.0509, 0.8742], ["La", 0.6225, 0.2247, 0.0167], ["O", 0.2311, 0.7289, 0.8866], ["Ti", 0.4787, 0.7677, 0.2982], ["O", 0.7953, 0.3381, 0.442], ["Ti", 0.9016, 0.4628, 0.4109], ["Ti", 0.5257, 0.8018, 0.5871], ["O", 0.8311, 0.5689, 0.0412], ["O", 0.7247, 0.4872, 0.6817], ["O", 0.0035, 0.3884, 0.0305], ["O", 0.9901, 0.4114, 0.7736], ["Ti", 0.7439, 0.6539, 0.1443], ["Ti", 0.1267, 0.4868, 0.0694], ["O", 0.9172, 0.1254, 0.881], ["O", 0.8589, 0.7013, 0.241], ["O", 0.7078, 0.7959, 0.058], ["Ti", 0.6676, 0.3937, 0.5509], ["O", 0.968, 0.8097, 0.4305], ["O", 0.1823, 0.9348, 0.4739], ["O", 0.3167, 0.1012, 0.5827], ["O", 0.1018, 0.8666, 0.2015], ["O", 0.0206, 0.4603, 0.5197], ["Ti", 0.7781, 0.6387, 0.6263], ["O", 0.799, 0.5713, 0.4776], ["Ti", 0.0757, 0.85, 0.554], ["Ti", 0.3024, 0.184, 0.9086], ["O", 0.4752, 0.4929, 0.0801], ["O", 0.3339, 0.3327, 0.5069], ["O", 0.6031, 0.8782, 0.2783], ["Ti", 0.8978, 0.2989, 0.8516], ["O", 0.1945, 0.5365, 0.7041], ["O", 0.2967, 0.8619, 0.0767], ["Ti", 0.6877, 0.2751, 0.3153], ["O", 0.2422, 0.4598, 0.9638], ["O", 0.0962, 0.6488, 0.0804], ["O", 0.1614, 0.7678, 0.661], ["O", 0.7744, 0.9139, 0.8376], ["O", 0.312, 0.2606, 0.7652], ["Ti", 0.253, 0.2428, 0.611], ["Ti", 0.549, 0.4855, 0.2274], ["Ti", 0.6439, 0.8224, 0.8514], ["O", 0.9488, 0.0974, 0.371], ["O", 0.8042, 0.2682, 0.1972], ["O", 0.555, 0.2973, 0.2106], ["O", 0.2934, 0.0811, 0.1049], ["O", 0.4057, 0.7268, 0.6589], ["O", 0.7902, 0.3384, 0.9694], ["O", 0.7091, 0.4763, 0.1959], ["O", 0.8253, 0.9431, 0.2437], ["O", 0.3408, 0.6815, 0.2434], ["O", 0.3965, 0.4574, 0.3066], ["Ti", 0.3562, 0.0207, 0.4315], ["Ti", 0.0774, 0.0817, 0.4605], ["La", 0.7877, 0.9489, 0.4551], ["Ti", 0.2728, 0.675, 0.7388], ["O", 0.3575, 0.9091, 0.3001], ["O", 0.563, 0.8904, 0.7277], ["O", 0.3956, 0.2783, 0.0046], ["O", 0.0049, 0.1016, 0.1293], ["O", 0.1058, 0.2133, 0.5498], ["O", 0.554, 0.3992, 0.8638], ["Ti", 0.8646, 0.1025, 0.2121], ["Ti", 0.5648, 0.5257, 0.7663], ["O", 0.7294, 0.0458, 0.6281], ["O", 0.9387, 0.4554, 0.2554], ["Ti", 0.8594, 0.4207, 0.1087], ["O", 0.4179, 0.5703, 0.8301], ["Ti", 0.2336, 0.969, 0.2096], ["Ti", 0.1619, 0.7863, 0.0156], ["O", 0.7057, 0.1244, 0.3421], ["O", 0.4819, 0.9433, 0.5164], ["O", 0.4321, 0.1379, 0.3715], ["O", 0.6, 0.2641, 0.588]]}, "structure_after_r2scan": {"lattice_angstrom": [[10.646, 0.639, 0.062], [0.639, 11.29, 0.21], [0.062, 0.21, 11.018]], "sites_fractional": [["La", 0.4759, 0.1205, 0.6657], ["Ti", 0.993, 0.7779, 0.2736], ["O", 0.6113, 0.4207, 0.3938], ["O", 0.6633, 0.6488, 0.805], ["O", 0.9111, 0.6241, 0.7059], ["O", 0.1222, 0.7059, 0.3816], ["O", 0.8068, 0.0525, 0.0513], ["Ti", 0.0628, 0.5321, 0.6656], ["O", 0.5593, 0.8707, 0.9837], ["O", 0.5976, 0.6469, 0.2182], ["La", 0.3146, 0.2877, 0.2268], ["O", 0.0356, 0.9172, 0.9604], ["Ti", 0.4238, 0.9921, 0.0144], ["O", 0.3371, 0.5704, 0.4987], ["Ti", 0.449, 0.4358, 0.4873], ["Ti", 0.7692, 0.0637, 0.7382], ["Ti", 0.2637, 0.5946, 0.3462], ["O", 0.1097, 0.1584, 0.9168], ["O", 0.2001, 0.1167, 0.3167], ["O", 0.6858, 0.748, 0.5839], ["Ti", 0.6967, 0.922, 0.1012], ["O", 0.0077, 0.972, 0.5992], ["Ti", 0.978, 0.0698, 0.9713], ["O", 0.8002, 0.2403, 0.6644], ["O", 0.5087, 0.7577, 0.4294], ["Ti", 0.379, 0.4665, 0.958], ["O", 0.1809, 0.4921, 0.2487], ["O", 0.558, 0.0584, 0.0816], ["O", 0.5669, 0.5169, 0.6152], ["O", 0.6339, 0.1301, 0.8164], ["O", 0.3838, 0.0693, 0.8711], ["La", 0.6479, 0.2315, 0.0096], ["O", 0.2066, 0.748, 0.8831], ["Ti", 0.4768, 0.7818, 0.2779], ["O", 0.8037, 0.2882, 0.4432], ["Ti", 0.9434, 0.3836, 0.4445], ["Ti", 0.5017, 0.8083, 0.5981], ["O", 0.9147, 0.538, 0.0702], ["O", 0.7507, 0.438, 0.7403], ["O", 0.0743, 0.3572, 0.0935], ["O", 0.0189, 0.3728, 0.7321], ["Ti", 0.7728, 0.6328, 0.1478], ["Ti", 0.097, 0.524, 0.1049], ["O", 0.8992, 0.1321, 0.8286], ["O", 0.8655, 0.6749, 0.2675], ["O", 0.7594, 0.7653, 0.0431], ["Ti", 0.7045, 0.363, 0.5761], ["O", 0.9327, 0.8246, 0.4379], ["O", 0.1872, 0.9253, 0.4588], ["O", 0.2479, 0.1199, 0.5567], ["O", 0.1096, 0.8831, 0.2045], ["O", 0.0866, 0.456, 0.5231], ["Ti", 0.7647, 0.6056, 0.6448], ["O", 0.8178, 0.4947, 0.5242], ["Ti", 0.0791, 0.8246, 0.5243], ["Ti", 0.2628, 0.1997, 0.9084], ["O", 0.4532, 0.5026, 0.09], ["O", 0.3182, 0.3348, 0.5114], ["O", 0.6173, 0.8756, 0.2371], ["Ti", 0.883, 0.3085, 0.791], ["O", 0.2091, 0.5146, 0.744], ["O", 0.2948, 0.8917, 0.0569], ["Ti", 0.6921, 0.2582, 0.3147], ["O", 0.2139, 0.5285, 0.9903], ["O", 0.07, 0.6965, 0.1218], ["O", 0.1191, 0.7028, 0.6395], ["O", 0.7777, 0.9075, 0.8151], ["O", 0.2749, 0.2557, 0.7475], ["Ti", 0.1915, 0.2863, 0.5971], ["Ti", 0.5598, 0.4872, 0.2254], ["Ti", 0.6577, 0.814, 0.8505], ["O", 0.9604, 0.0675, 0.371], ["O", 0.8174, 0.2438, 0.1927], ["O", 0.5617, 0.3035, 0.2023], ["O", 0.2957, 0.1108, 0.0889], ["O", 0.3608, 0.7565, 0.6541], ["O", 0.8505, 0.3206, 0.9605], ["O", 0.7225, 0.4644, 0.154], ["O", 0.8537, 0.91, 0.2259], ["O", 0.346, 0.6917, 0.2501], ["O", 0.4017, 0.4552, 0.3201], ["Ti", 0.3448, 0.0419, 0.4144], ["Ti", 0.0779, 0.0706, 0.4928], ["La", 0.725, 0.9138, 0.4305], ["Ti", 0.2606, 0.6701, 0.7509], ["O", 0.3649, 0.9365, 0.2778], ["O", 0.5412, 0.8794, 0.7433], ["O", 0.3454, 0.3094, 0.996], ["O", 0.03, 0.0952, 0.1326], ["O", 0.045, 0.2419, 0.5143], ["O", 0.543, 0.391, 0.8817], ["Ti", 0.885, 0.0731, 0.2265], ["Ti", 0.5725, 0.5166, 0.7825], ["O", 0.6947, 0.041, 0.5971], ["O", 0.9485, 0.4047, 0.2905], ["Ti", 0.9046, 0.3745, 0.1133], ["O", 0.4125, 0.5848, 0.8313], ["Ti", 0.2092, 0.0063, 0.1939], ["Ti", 0.1539, 0.8094, 0.0294], ["O", 0.7091, 0.0998, 0.3172], ["O", 0.4674, 0.9587, 0.526], ["O", 0.4326, 0.1562, 0.374], ["O", 0.554, 0.2999, 0.5827]]}, "run_times": ["r²SCAN and HSE06 on the channel's crystal in our DFT code (4 atoms): 11 s on 16 vCPUs (Intel Xeon).", "melt and quench of the insulator on the channel with PET-MAD, 10 runs (286 atoms): 755 to 1,679 s each on 16 vCPUs (AMD EPYC, Intel Xeon).", "r²SCAN relaxation of the stack in our DFT code, 10 runs (376 atoms): 482 to 861 s each on 16 vCPUs (AMD EPYC, Intel Xeon).", "melt, quench and vibrations of the glass with PET-MAD, on its energy's gradient, 6 runs (103 atoms): 3,712 to 4,238 s each on 4 vCPUs (AMD EPYC).", "r²SCAN relaxation of the glass in our DFT code, 6 runs (103 atoms): 164 to 595 s each on 16 vCPUs (AMD EPYC, Intel Xeon).", "levels of the glass in our DFT code, once with HSE06 and twice with dielectric-dependent PBE0, 6 runs (103 atoms): 295 to 743 s each on 16 vCPUs (AMD EPYC, Intel Xeon)."]}